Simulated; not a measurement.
{"formula": "BaTe3", "space_group": "Pmma", "property": "optical response and colour of a metal", "method": {"name": "r²SCAN+rVV10", "program": "dft", "known_error": "In our tests on 21 metals, its reflectance near 633 nm missed the measured one by 4 percentage points in the median, but by 19 to 28 in copper, TiN and AuAl₂, and in an earlier test by 38 in VN."}, "notes": ["The spectrum is that of independent particles, without local fields or spin–orbit coupling. The free electrons' damping isn't calculated, but taken as 0.1 eV. The transitions between bands are smeared by 0.1 eV, and their lifetimes, which would smooth peaks and dips, are left out.", "A reflectance is a flat surface's at normal incidence, and the colour is that of its mirror reflection in daylight. They and ε are means over polarisations. The film is free-standing and has that mean ε, and the sunlight is AM1.5G. The sphere is far smaller than the wavelength, and a value for a range is a mean over photon energy.", "The lowest plasmon is taken as the first energy at which ε₁ rises through zero with an ε₂ under 2, or under 5 if that zero is sharp. The strongest peak of energy loss can lie far higher. Over 8 eV ε₁ often grazes zero, so the plasmon can be many eV wide, and another zero could have counted. Its energy hasn't been tested against measurement."], "caution": "Some of these results are doubtful; see the notes after them.", "values": {"unscreened_plasma_energy_of_free_electrons_eV": 1.83, "least_unscreened_plasma_energy_over_polarisations_eV": 0.19, "polarisation_of_plasmon_and_onset": "along b", "lowest_plasmon_eV": 12.82, "interband_onset_eV": null, "reflectance_percent": {"450 nm": 36, "550 nm": 37, "633 nm": 39, "650 nm": 41}, "permittivity_at_633_nm": {"ε1": -0.67, "ε2": 8.4}, "interband_ε2": {"0.5 eV": 35, "0.75 eV": 16, "1 eV": 22, "1.25 eV": 29, "1.5 eV": 15, "2 eV": 8.1, "3 eV": 6.2, "5 eV": 7.0}, "plasmonic_quality_−ε1/ε2_at_633_nm": 0.08, "colour_CIELAB": {"L*": 67, "a*": 0, "b*": 1, "C*": 1}, "sunlight_absorbed_by_an_opaque_piece_percent": 54, "daylight_through_a_10_nm_film_percent": 50, "width_of_hyperbolic_range_eV": 0.97, "absorption_of_a_small_sphere_in_water_um2_per_um3": {"400 to 700 nm": 18, "700 to 1350 nm": 5.9}, "mean_interband_ε2_from_800_to_2500_nm": 22}, "structure": {"cell": {"a": 11.321, "b": 5.744, "c": 4.508}, "sites": [["Ba", "2a", 0, 0, 0], ["Te", "2d", 0, 0.5, 0.5], ["Te", "2e", 0.25, 0, 0.4771], ["Te", "2f", 0.25, 0.5, 0.2787]], "relaxed_in": "r²SCAN+rVV10", "starting_structure": "a guess, made by putting other elements into another crystal's structure, and relaxing or resizing it with learned potentials"}, "ground_state": {"method": "r²SCAN+rVV10", "program": "dft", "energy_above_hull_meV_per_atom": 69, "magnetic_order": "none"}, "notes_on_the_results": {"notes": ["The free electrons' plasma energy is 1.83 eV (0.7 along a, 3.1 along b and 0.2 along c). The plasmon is given for light polarised along b, where the crystal conducts best. That polarisation's ε₁ first rises through zero at 1.96 eV, but with an ε₂ of 4.9 that is too damped to count as a plasmon. With such a loss a zero counts only if its width is under a fifth of its energy, and this one's width is 0.65 eV. The lowest zero that is sharp, or has little loss, is the plasmon at 12.82 eV.", "Up to 8 eV, the mean ε₂ of the transitions between bands has local peaks of 29 at 1.2 eV and 8.3 at 4.7 eV. For light polarised along b, the ε₂ of the transitions between bands is already over 1 at 0.3 eV, the lowest energy that is looked at, so no onset is given. A clear window, in which it stays under 1 just above the plasmon, is looked for only where the plasmon lies under 5 eV.", "At 633 nm, by axis, ε is −9.4 + 18i along a, −0.03 + 4.9i along b and 7.4 + 1.9i along c. Depending on the polarisation, it reflects 64% along a, 31% along b and 22% along c, a contrast of 42 points.", "Between 0.5 and 5 eV, a small sphere of it in water absorbs with its most prominent peak at 1.84 eV, where its cross-section for each volume is 15 μm² per μm³ and ε is −1.9 + 5.2i for the polarisation that absorbs most. By 5 eV that cross-section has risen further, to 59. The sphere's plasmon needs ε₁ near −3.5 and a small ε₂.", "From 0.58 eV to 1.55 eV the crystal is hyperbolic: ε₁ is negative for one polarisation and positive for another, and in both larger in size than ε₂. The loss matters least at 1.00 eV, where ε is 55 + 48i along a, −25 + 18i along b and 8.7 + 1.9i along c. Its lower end is set by the negative ε₁, and just beyond it ε is −75 + 75i along b. Its upper end is set by the negative ε₁, and just beyond it ε is −6.9 + 7.0i along b.", "Its free electrons move almost only along one direction. Such a metal often opens a gap by a Peierls distortion, which needs a larger cell or less symmetry than the relaxation allows.", "The remaining notes are on the crystal's structure and ground state.", "The crystal lies 69 meV per atom above another structure of this formula, one from the Materials Project in space group P-42_1m.", "The ground state's bands, in r²SCAN+rVV10, touch or overlap only slightly, and that functional can close a real gap."]}, "run_times": {"this_property": ["r²SCAN+rVV10 single point with independent-particle optics (8 atoms, 210 k-points, 105-point k-mesh for the optics, 147 bands, k·p interpolation between the k-points): 81 s on 4 vCPUs (AMD EPYC)."]}}